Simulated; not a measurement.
{"formula": "Ca3V2O7", "space_group": "Cm", "property": "refractive index and optical absorption", "method": {"name": "r²SCAN+U by independent particles, moved to HSE06's gap, without excitons, local fields, phonons or spin–orbit coupling", "program": "dft", "known_error": "We have no test on magnets, and in our tests on 54 other crystals with direct gaps over 1.2 eV, it missed the refractive index measured below the gap by 3% on average."}, "notes": ["HSE06 can hold up moments and open a false gap in a compound that is really a metal, as many with one d electron or a mixed valence are.", "The onsets share the error of HSE06's gap. In our tests on seven magnetic oxides of Ti or V, HSE06's gap was 0.9 to 2.2 eV wider than the measured one.", "The remaining notes are on the crystal's structure and ground state.", "r²SCAN+U can choose the wrong magnetic order, or give one to a crystal that really has none.", "A U can give moments to a compound with one d electron that really has none, as it does the metal SrVO₃, and VO₂, whose ions really pair.", "With a U, an order of the d orbitals can distort a crystal far more than it really does."], "caution": "Some of these results are doubtful; see the notes after them.", "values": {"refractive_index_at_long_wavelengths": 2.28, "electronic_permittivity": 5.18, "refractive_index_at_589_nm": 2.57, "refractive_index_at_589_nm_by_polarisation": {"at 45° from a": 2.28, "along b": 2.56, "at 45° from c": 2.84}, "birefringence_at_long_wavelengths": 0.18, "birefringence_at_589_nm": 0.554, "abbe_number": null, "onset_of_direct_absorption_at_1_per_μm_eV": 2.25, "onset_above_band_gap_eV": 0.17, "onset_of_direct_absorption_at_10_per_μm_eV": 2.48, "direct_absorption_at_589_nm_per_μm": 0.012, "efficiency_of_an_ideal_solar_cell_0.5_μm_thick_by_direct_absorption_percent": 16.8}, "structure": {"cell": {"a": 5.411, "b": 18.909, "c": 5.419, "beta": 90.22}, "sites": [["Ca", "2a", 0, 0, 0], ["Ca", "2a", 0.4846, 0, 0.5001], ["Ca", "4b", 0.001, 0.1842, 0.9358], ["Ca", "4b", 0.4817, 0.1842, 0.4367], ["V", "4b", 0.4898, 0.4004, 0.4637], ["V", "4b", 0.4926, 0.0995, 0.9645], ["O", "2a", 0.5592, 0, 0.9596], ["O", "2a", 0.925, 0, 0.4532], ["O", "4b", 0.0535, 0.1968, 0.4839], ["O", "4b", 0.211, 0.389, 0.6861], ["O", "4b", 0.2121, 0.0846, 0.7478], ["O", "4b", 0.2722, 0.0849, 0.2475], ["O", "4b", 0.2738, 0.3897, 0.1859], ["O", "4b", 0.4316, 0.1967, 0.9781]], "relaxed_in": "r²SCAN+U (U = 1 eV on V)", "starting_structure": "a calculated one from the Materials Project"}, "ground_state": {"method": "r²SCAN+U", "program": "dft", "energy_above_hull_meV_per_atom": 13, "magnetic_order": "antiferromagnetic"}, "notes_on_the_results": {"notes": ["Every transition is moved up by 1.46 eV, which makes the least direct gap 2.08 eV, as in HSE06. That is also its band gap, to within 0.02 eV.", "The transition across r²SCAN+U's least direct gap is forbidden or nearly so: its Kane energy 2|p|²/m is under 0.01 eV. No transition at that point up to 3.0 eV higher has a mean Kane energy of 1 eV.", "Some polarisation reaches 1 per μm at 2.18 eV, and at 2.53 eV all of them do, a spread of 0.36 eV. The first polarisation lies at 3° from b and the last at 45° from a, 83° apart.", "Up to 9 eV, the mean ε₂, smoothed, has peaks of 4.1 at 2.6 eV, 0.96 at 3.8 eV, 5.1 at 4.8 eV and 4.5 at 6.5 eV.", "Light of 589 nm lies above the direct gap, so the index there is the real part of a complex one, which we haven't tested and which can change fast with the wavelength. The mean index rises by 0.5078 from 656 to 486 nm, for an Abbe number of 3.1, which doesn't count, since the crystal absorbs at or near those wavelengths.", "Sunlight (AM1.5G) offers 13.0 mA/cm² above the band gap of 2.07 eV, of which a film 500 nm thick on a mirror, with no reflection at its front, absorbs 10.3. With only the radiative loss of a perfect absorber with that gap, a film's efficiency would be 16.8%. That is as uncertain as the absorption near the edge.", "The shift exceeds the gap that it corrects, so the strength of the absorption near the edge is uncertain. Where that absorption is strong, the index is uncertain too, even at long wavelengths. In a magnet one shift for all transitions is crude, and those within an ion's own shell, which colour many such crystals, are missing.", "The remaining notes are on the crystal's structure and ground state.", "The crystal's structure is within 0.1 Å of space group Cmc2_1.", "The crystal's relaxation began in space group Cmc2_1 with 24 atoms in the primitive cell, and didn't keep that symmetry."]}, "run_times": {"this_property": ["HSE06 single point (48 atoms, 18 k-points, spin-polarised): 46 min on 32 vCPUs (Intel Xeon).", "r²SCAN+U single point with independent-particle optics, 2 runs (48 atoms, 96 k-points, spin-polarised): 13 min (1 k-point for the optics, 159 empty bands) and 3.2 h (227 empty bands) on 16 vCPUs (AMD EPYC).", "Together these used 80 vCPU-hours."]}}